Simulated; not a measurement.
{"step": "Cu(CH3N(CH2)CH2CH(CH3)O)(dmap)* → Cu(dmap)* + CH3N(CH2)CH2CH(CH3)O*", "abbreviations": {"dmap": "1-dimethylamino-2-propoxide, C5H12NO"}, "face": "θ-CuAl₂(101)", "about": "Part of a network of reactions for the thermal atomic layer deposition of CuAl2 on itself. The slab was cut from the crystal at rev-vdW-DF2's lattice (a = 6.044, c = 4.870 Å), and is 6.3 Å thick, with its lowest 42% of atoms held and Al and Cu outermost. In rev-vdW-DF2 its surface energy is 20% above that of the lowest face that was tried, (001), at chemical potentials midway between those of the film's equilibria with its two neighbouring solids. In rev-vdW-DF2's tests of this slab with Cl, CO and an adatom, a finer k-mesh than the energies' moved an energy of adsorption by up to 0.03 eV (2.5%), a wider cell (where the site was the same) by 0.01 eV (1.1%), and more held layers by 0.11 eV (10.4%), where the percentages are of those energies' mean size. By rev-vdW-DF2's static energies this ending would take up more Al even at the film's Al-poor limit, so a lone fragment here binds to a face that would probably be partly covered. The film is taken to be this form of the crystal, though it may grow in another, or be amorphous.", "method": "Plane-wave PAW DFT in our DFT code. rev-vdW-DF2 made the structures and vibrations, from starts that learned potentials proposed, and r²SCAN+rVV10, optB88-vdW and RPBE are single points on those structures. optB88-vdW is close kin to rev-vdW-DF2, so their agreement shows little, and RPBE has no dispersion, so it binds large fragments too weakly. A star marks what is adsorbed. Each fragment is alone in its cell on a clean face, where a film that grows is crowded and rough. Energies are electronic, with no zero-point energy unless they say so. The slab is Al64Cu32, with its lowest 40 atoms held, in a cell of 1.88 nm² by 25 Å, with a dipole correction. Its k-mesh is 2×2 shifted for structures and 2×2 shifted for energies, which are extrapolated from a Gaussian smearing of 0.2 eV. Each energy had a search for lower electronic states. rev-vdW-DF2's also tested for a magnet, and the other methods have spin only where it found one. Wavenumbers are with the slab held still, so by the reduced mass the stretch of a bond to one of its atoms is too low, by up to about half where that atom is much the lighter. Reactants and products are each at their lowest found, and apart, from runs that aren't among those timed here. Atoms count as bonded within 1.22 times the sum of their covalent radii plus 0.1 Å, and hollows of different stacking aren't told apart.", "search": "The learned potential PET-MAD began 32 scans, and refined the lowest, which it also tried at 24 other places. Another learned potential climbed from 32 copies of the lowest tops. DFT tried 2 of the lowest paths, and a lower one may exist. Moves between sites and conformers are taken to be faster than the step. One calculator jumped between all these structures, which is the likely cause of any warning on its trajectory's energy.", "known_errors": ["Against 15 barriers of small molecules on Ru, Rh, Ir and NiAl, derived from measurements (three are those of functionals that match molecular beams, one of them RPBE), the mean absolute error was 0.41 eV (46% of the mean size) in rev-vdW-DF2, 0.50 (55%) in r²SCAN+rVV10, 0.35 (39%) in optB88-vdW and 0.16 (18%) in RPBE. On average rev-vdW-DF2 put the 7 from the gas 0.56 eV (77%) too low, the 5 splittings on the surface 0.29 eV (31%) too low and the 3 recombinations 0.28 eV (22%) too high. In rev-vdW-DF2, 29 differences between them of over 0.2 eV (0.87 on average) were 58% off, and 86% had the right sign. So rev-vdW-DF2 missed our pass mark (0.2 eV and 25%, with differences under 50% off and 85% right in sign). RPBE met it. Trends between faces are barely tested. No measured case had a halogen, a precursor or a large ligand, or was on Mo or a silicide.", "In all 26 whole reactions that were checked against tabulated enthalpies (of metal halides, carbonyls and RuO₄), all four methods put the way from the gaseous precursor to the film too far uphill, by a mean 1.6 to 1.9 eV a molecule (47% to 57% of the mean size). Their spread doesn't show this error, and how it's shared among the steps is unknown.", "A random 162 steps were searched again on PET-MAD alone, about three times as hard and from another seed. In rev-vdW-DF2 its top was over 0.1 eV lower (about 14% of a typical barrier) in 24, and that much higher in 11. Only 10 of the lower ones were converged saddles that lead to the products, and those were at most 0.5 eV lower.", "As a test of the program alone, VASP made r²SCAN+rVV10 single points on the same structures for 1099 steps of smaller fragments without spin. Its barriers differed from our DFT code's by a mean 0.004 eV (0.6% of their mean size), and by at most 0.03."], "outcome": "In DFT a rough band between a minimum of the reactants and one of the products showed no saddle above both, so the top is the highest minimum on it.", "top_above_the_reactants_eV": {"rev-vdW-DF2": -0.03, "r²SCAN+rVV10": -0.14, "optB88-vdW": 0.0, "RPBE": 0.03, "range": "0.17 eV, of values near zero (0.14 eV without RPBE)"}, "reaction_energy_eV": {"rev-vdW-DF2": -1.18, "r²SCAN+rVV10": -1.24, "optB88-vdW": -1.11, "RPBE": -1.15, "range": "0.13 eV, 11% of their mean size (0.13 eV without RPBE)", "signs": "agree"}, "rates": {"about": "By transition-state theory, at kT/h over the highest in free energy of the top and the two sides, with no tunnelling, diffusion or count of equivalent paths. Where two fragments meet, a constant is per site, and is to be multiplied by both coverages. The adsorbate's atoms vibrate harmonically on a rigid slab, with imaginary modes and those under 50 cm⁻¹ raised to that, which understates the entropy of what is loosely bound.", "°C": [200, 300, 400], "forward": "In every method its free energy only falls, so it's at the theory's ceiling of kT/h, about 1e13 per s.", "backward": {"rev-vdW-DF2_zero_point_change_to_the_top_eV": -0.01, "rev-vdW-DF2_prefactor_over_the_top_at_300_°C_per_s": "3.4e+13", "log10_rate_constant_per_s": {"rev-vdW-DF2": [0.6, 2.9, 4.5], "r²SCAN+rVV10": [0.0, 2.4, 4.1], "optB88-vdW": [1.4, 3.5, 5.0], "RPBE": [1.0, 3.2, 4.7], "range": [1.4, 1.1, 0.9], "range_without_RPBE": [1.4, 1.1, 0.9]}}}, "in_rev-vdW-DF2": {"apart": {"Cu(CH3N(CH2)CH2CH(CH3)O)(dmap)*": "Cu to 2 Al and 1 Cu; C to 1 Al; O to 1 Al; O to 1 Al and 1 Cu", "Cu(dmap)*": "Cu to 5 Al and 1 Cu; O to 1 Al and 1 Cu", "CH3N(CH2)CH2CH(CH3)O*": "C to 1 Al; N to 1 Al; O to 2 Al"}, "along_the_path": {"before": {"eV_against_the_top_on_the_structures_mesh": 0.0, "parting_Cu1–O19_Å": 2.36, "bonded": "Cu to 1 Al and 1 Cu; C to 1 Al; N to 1 Cu; O to 1 Al (×2)"}, "top": {"eV_against_the_top_on_the_structures_mesh": 0.0, "parting_Cu1–O19_Å": 2.36, "bonded": "Cu to 1 Al and 1 Cu; C to 1 Al; N to 1 Cu; O to 1 Al (×2)"}, "after": {"eV_against_the_top_on_the_structures_mesh": -0.17, "parting_Cu1–O19_Å": 4.27, "bonded": "Cu to 2 Al and 1 Cu; C to 1 Al; N to 1 Cu; O to 1 Al; O to 1 Al and 1 Cu"}}, "at_the_top": {"bonds_to_the_slab_Å": {"Cu1–Cu(s)": [2.41], "Cu1–Al(s)": [2.47], "C2–Al(s)": [2.03], "N5–Cu(s)": [2.14], "O19–Al(s)": [1.78], "O26–Al(s)": [1.8]}, "own_bonds_Å": {"C2–N5": 1.49, "N5–C6": 1.47, "N5–C10": 1.48, "C10–C13": 1.54, "C13–C15": 1.53, "C13–O19": 1.43, "C20–C24": 1.52, "Cu1–O26": 2.19, "C24–O26": 1.43, "C24–C27": 1.53, "Cu1–N30": 2.22, "C27–N30": 1.48, "N30–C31": 1.47, "N30–C35": 1.47}, "bader_charge_e": -2.07, "bader_charges_e": {"Cu1": 0.14, "C2": -0.33, "N5": -0.95, "C6": 0.28, "C10": 0.3, "C13": 0.52, "C15": 0.02, "O19": -1.32, "C20": 0.02, "C24": 0.52, "O26": -1.32, "C27": 0.31, "N30": -0.94, "C31": 0.3, "C35": 0.32}, "work_function_eV": {"clean": 4.58, "with_it": 3.43}, "d_band_centre_of_the_bonded_atoms_when_clean_eV": -3.3, "largest_move_of_a_slab_atom_Å": 0.27, "wavenumbers_cm-1": "35 49 56 70 86 101 102 112 123 140 145 150 158 174 184 186 192 218 227 238 247 277 288 320 322 334 349 401 418 435 450 452 465 491 505 533 560 576 629 824 828 846 866 898 904 920 938 974 1001 1014 1038 1050 1058 1066 1081 1092 1107 1114 1116 1145 1151 1163 1175 1227 1233 1259 1265 1288 1296 1315 1330 1348 1349 1359 1360 1389 1391 1405 1409 1422 1424 1428 1430 1431 1435 1437 1440 1444 1451 1451 1453 2863 2868 2872 2875 2876 2881 2889 2897 2940 2940 2952 2962 2970 2972 2995 3002 3004 3013 3019 3033 3037 3044 3074", "structure_Å": "Cu1 0.00 0.00 1.19; C2 -3.79 4.71 1.75; H3 -4.87 4.47 1.75; H4 -3.58 5.29 2.67; N5 -3.03 3.43 1.76; C6 -1.67 3.70 2.25; H7 -1.70 3.99 3.32; H8 -1.23 4.53 1.68; H9 -1.02 2.82 2.13; C10 -3.68 2.40 2.59; H11 -4.67 2.20 2.14; H12 -3.86 2.81 3.61; C13 -2.90 1.08 2.76; H14 -2.11 1.26 3.51; C15 -3.86 0.01 3.28; H16 -4.67 -0.16 2.55; H17 -4.32 0.31 4.23; H18 -3.34 -0.94 3.42; O19 -2.24 0.62 1.58; C20 2.20 2.97 3.55; H21 2.75 2.84 4.49; H22 1.27 3.52 3.75; H23 2.81 3.57 2.87; C24 1.89 1.62 2.91; H25 2.84 1.09 2.70; O26 1.15 1.79 1.71; C27 1.03 0.76 3.85; H28 1.56 0.59 4.81; H29 0.10 1.31 4.06; N30 0.66 -0.54 3.24; C31 1.82 -1.44 3.22; H32 1.53 -2.41 2.79; H33 2.62 -1.02 2.59; H34 2.21 -1.60 4.24; C35 -0.40 -1.19 4.03; H36 -0.73 -2.10 3.51; H37 -1.26 -0.52 4.14; H38 -0.04 -1.46 5.04; Al(s) -0.45 -1.67 -0.57; Cu(s) 1.77 -0.30 -0.42; Al(s) -3.48 5.68 -0.01; Cu(s) -3.26 2.99 -0.32; Al(s) -2.83 0.58 -0.10; Al(s) 1.62 2.35 0.06"}}, "notes": ["Whatever has over nine atoms other than H is in a wider cell than the rest. Each energy is taken against its own cell's clean slab.", "Another path has a saddle in rev-vdW-DF2, at +0.38 eV from this top.", "In r²SCAN+rVV10 the top lies below the reactants or the products, so the barrier is only the rise to the higher of those."], "doubts": ["Some of these results are doubtful; see the notes after them."], "notes_on_the_results": {"doubts": ["Cu(CH3N(CH2)CH2CH(CH3)O)(dmap)* moves an atom of the slab by 0.8 Å, so it doesn't simply lie on the face as that was cut.", "CH3N(CH2)CH2CH(CH3)O* moves an atom of the slab by 0.8 Å, so it doesn't simply lie on the face as that was cut."]}, "run_times": ["a search for a fragment's poses with the learned potential PET-MAD (134 atoms): 1,511 s on 16 vCPUs (AMD EPYC).", "a search for a step's saddles with the learned potential PET-MAD (134 atoms): 3,089 s on 16 vCPUs (AMD EPYC).", "rev-vdW-DF2 search for a saddle and its ends in our DFT code, with the learned potential PET-MAD choosing the steps (134 atoms): 2,148 s on 16 vCPUs (AMD EPYC).", "rev-vdW-DF2 relaxation of a slab in our DFT code (96 atoms): 142 s on 16 vCPUs (Intel Xeon).", "rev-vdW-DF2 single point on a slab in our DFT code, with a search for lower electronic states, 3 runs (96 to 134 atoms): 40 to 267 s each on 16 vCPUs (Intel Xeon).", "r²SCAN+rVV10 single point on a slab in our DFT code, with a search for lower electronic states, 2 runs (96 to 134 atoms): 136 to 140 s each on 16 vCPUs (AMD EPYC, Intel Xeon).", "optB88-vdW single point on a slab in our DFT code, with a search for lower electronic states, 2 runs (96 to 134 atoms): 31 to 362 s each on 16 vCPUs (AMD EPYC, Intel Xeon).", "RPBE single point on a slab in our DFT code, with a search for lower electronic states, 2 runs (96 to 134 atoms): 27 to 112 s each on 16 vCPUs (AMD EPYC, Intel Xeon).", "searches for saddles and their ends with a learned potential, and not DFT (134 atoms): 36 s on one shared H100.", "rev-vdW-DF2 force constants of an adsorbate by finite differences in our DFT code, 7 runs (134 atoms): 635 to 1,636 s each on 16 vCPUs (AMD EPYC, Intel Xeon)."]}